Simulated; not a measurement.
{"formula": "CaZrGe2O7", "space_group": "C2", "property": "Pockels effect", "method": {"name": "r²SCAN perturbation theory for χ⁽²⁾, the Raman tensors, the Born charges and the vibrations at Γ, in a clamped cell at 0 K and at low optical frequency", "program": "The DFT code, with our own scripts for combining those by Veithen, Gonze and Ghosez's formula", "known_error": "In our tests on ten bulk crystals with gaps over 1.5 eV in r²SCAN, a main entry was typically 16% from the measured one and 0.6 to 1.3 times it, but three or four times off against films of AlN and GaN, and other entries were rougher."}, "notes": ["r is in Voigt's notation, with x along a, y along b and z normal to both. Symmetry gives the entries that aren't listed, and all change sign in the inverted crystal.", "Each largest value is over all polarisations of the light and directions of the field. The field's sense, which isn't given, is the one that makes r positive, and its parts' signs follow that.", "A field E changes the refractive index n by −n³rE/2.", "The electrons' and the ions' parts are given for the six largest entries only.", "The remaining notes are on the crystal's structure and ground state.", "The gap in r²SCAN is typically 20 to 30% too narrow, by our tests."], "values": {"largest_r_pm_per_V": 6.02, "largest_n3r_pm_per_V": 37.8, "largest_n3r_over_the_permittivity_along_the_field_pm_per_V": 2.03, "of_the_largest_r": {"light_polarised": "at θ = 44° from z and φ = 90° from x", "field": "at θ = 40° from z and φ = 163° from x", "electrons_part_pm_per_V": 0.48, "ions_part_pm_per_V": 5.55, "clamped_permittivity_along_the_field": 23.7, "vibrations_that_give_most": [{"frequency_cm-1": 50, "part_pm_per_V": 4.36, "kinetic_energy": "70% on Ca and 21% on O"}]}, "of_the_largest_n3r_over_the_permittivity": {"light_polarised": "at θ = 41° from z and φ = 108° from x", "field": "at θ = 53° from z and φ = 95° from x", "refractive_index": 1.84, "r_pm_per_V": 4.15, "electrons_part_pm_per_V": 0.43, "ions_part_pm_per_V": 3.72, "clamped_permittivity_along_the_field": 12.7, "vibrations_that_give_most": [{"frequency_cm-1": 50, "part_pm_per_V": 1.91, "kinetic_energy": "70% on Ca and 21% on O"}, {"frequency_cm-1": 200, "part_pm_per_V": 0.55, "kinetic_energy": "66% on O, 20% on Zr and 14% on Ge"}]}, "r_pm_per_V": {"r43": -4.6, "r41": 3.71, "r32": -1.8, "r61": 1.14, "r52": 1.09, "r63": 0.64, "r22": -0.46, "r12": -0.08}, "electrons_parts_pm_per_V": {"r43": -0.33, "r41": 0.33, "r32": -0.34, "r61": 0.21, "r52": 0.33, "r63": 0.33}, "ions_parts_pm_per_V": {"r43": -4.27, "r41": 3.38, "r32": -1.46, "r61": 0.93, "r52": 0.75, "r63": 0.3}, "refractive_indices_for_light_polarised": {"at θ = 28° from z and φ = 180° from x": 1.833, "along b": 1.849, "at θ = 62° from z and φ = 0° from x": 1.866}}, "structure": {"cell": {"a": 7.001, "b": 8.818, "c": 4.885, "beta": 101.56}, "sites": [["Ca", "2a", 0, 0, 0], ["Zr", "2a", 0, 0.6059, 0], ["Ge", "4c", 0.22, 0.283, 0.4196], ["O", "2b", 0, 0.2141, 0.5], ["O", "4c", 0.1106, 0.7922, 0.2686], ["O", "4c", 0.1903, 0.452, 0.2293], ["O", "4c", 0.2313, 0.6352, 0.7955]], "relaxed_in": "r²SCAN", "starting_structure": "a calculated one from the Open Quantum Materials Database"}, "ground_state": {"method": "r²SCAN", "program": "dft", "energy_above_hull_meV_per_atom": 5, "magnetic_order": "none"}, "notes_on_the_results": {"notes": ["The electrons' response keeps r²SCAN's own gap, which is about 4.9 eV on its k-mesh, though a mesh can miss the band edges. The cell is clamped, as above its acoustic resonances, so the part that a piezoelectric strain adds is left out.", "An assumed error of 0.06 eV/Å² in the force constants could change the largest r by about 0.93 pm/V.", "The product n³r is largest for about the same light and field as r.", "An assumed error of 0.06 eV/Å² in the force constants could change the r in the largest n³r over the permittivity by about 0.42 pm/V."]}, "run_times": {"this_property": ["r²SCAN DFPT Raman tensors and χ⁽²⁾ with their ground state (11 atoms, 36 k-points, 80-point k-mesh for the density and further k-points of its own for the field's response): 24 s on 16 vCPUs (AMD EPYC).", "r²SCAN DFPT Γ-point phonons, permittivity and Born charges with their ground state (11 atoms, 75 k-points, further k-points of its own for the field's response): 72 s on 4 vCPUs (Intel Xeon 6975P-C).", "Together these used 11 vCPU-minutes."]}}